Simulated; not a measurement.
{"formula": "FePt2Cu", "space_group": "P4/mmm", "property": "magnetic ground state among collinear orders", "method": {"name": "r²SCAN", "program": "dft", "known_error": "On metals of V to Ni other than oxides and halides in our tests, it told rightly whether a magnet has a net moment or is an antiferromagnet in 82 of 96, made strong magnets' net moments 14% too large on average, and gave moments to 13 of 22 that have no magnetic order. Its competing phases and elements may have used any of our builds. Put on one zero, their energies agreed within 0.13 meV per atom in nine of ten, but about one magnetic run in fifty ended in another state."}, "notes": ["The moments are spins alone, and a site's is that within a sphere whose radius is about 0.4 of its atom's shortest bond.", "The values with spin–orbit coupling rest on a further run, with no atom moved and the spins started along c. All the others leave it out.", "Moments that are too large can reverse the polarisation's sign, as they do in iron.", "A crystal with this formula and space group has been made, but this one began from another, predicted structure, and needn't have the same arrangement of atoms.", "r²SCAN puts the magnetic metals Cr, Fe and Co too low in energy beside many of their compounds, so one that has been made can seem unstable, most of all where that element is among its competing phases.", "In our tests r²SCAN made most magnetic metals' net moments too large, a few by over half. A weak moment can be several times too large, and even a large one may not be real."], "caution": "Some of these results are doubtful; see the notes after them.", "structure": {"cell": {"a": 2.762, "c": 7.179}, "sites": [["Fe", "1a", 0, 0, 0], ["Pt", "2h", 0.5, 0.5, 0.2495], ["Cu", "1b", 0, 0, 0.5]], "relaxed_in": "r²SCAN", "starting_structure": "a calculated one from the Alexandria database"}, "values": {"magnetic_order": "ferromagnetic", "kind_of_order_is_decided_in_this_method": true, "net_moment_μB_per_formula_unit": 3.82, "magnetisation_T": 0.81, "site_moments_μB": {"Fe": 3.35, "Pt": 0.29}, "spin_polarisation_at_fermi_level_percent": -41, "with_spin_orbit": {"sizes_of_spin_moments_μB": {"Fe": 3.33, "Pt": 0.28}, "net_spin_moment_μB_per_formula_unit": 3.79}, "without_it_on_the_same_k_points": {"sizes_of_spin_moments_μB": {"Fe": 3.34, "Pt": 0.29}, "net_spin_moment_μB_per_formula_unit": 3.81}, "list_of_orders": [{"order": "parallel spins", "energy_meV_per_magnetic_atom": 0}, {"order": "spins opposed in none of the Fe–Fe pairs at 2.76 Å and half at 7.19 Å", "energy_meV_per_magnetic_atom": 13.9}, {"order": "spins opposed in none of the Fe–Fe pairs at 2.76 Å and all at 7.19 Å", "energy_meV_per_magnetic_atom": 26}, {"order": "spins opposed in all of the Fe–Fe pairs at 2.76 Å and none at 7.19 Å", "energy_meV_per_magnetic_atom": 58}]}, "ground_state": {"method": "r²SCAN", "program": "dft", "energy_above_hull_meV_per_atom": 39}, "notes_on_the_results": {"notes": ["By their coarse meshes of k-points, the list's energies can be several meV off.", "The polarisation is averaged over about 0.1 eV, and is negative since it favours the minority spin.", "The crystal lies 39 meV per atom above another structure of this formula, one from OQMD in space group I4/mmm.", "This is the lowest state found from 11 collinear starts. The list's distances and energies, per Fe, are from rougher runs with fewer k-points, on the structure relaxed from parallel spins. With the two compared states relaxed and with the full k-points, the best other state of short period (spins opposed in none of the pairs at 2.76 Å and all at 7.19 Å) lies 18.8 meV per Fe higher. An order that turns over less often, as with two layers up and two down, or unevenly, as with one spin in four, lies closer to parallel spins, at +9.6 meV per Fe with the full k-points, but isn't counted as the best other state. The list leaves out further states, from +84 up."]}}